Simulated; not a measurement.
{"formula": "La2Co3", "space_group": "Cmce", "property": "core-level shift in X-ray photoemission", "of": {"line": "Co 2p", "reference": "CoTe₂, in space group 164"}, "method": {"name": "r²SCAN without spin–orbit coupling, with a core electron lifted to the Fermi level on one atom in a supercell of 40 atoms, and the valence electrons relaxed (ΔSCF). Our own script subtracts the reference crystal's result", "program": "VASP 6.6.1", "known_error": "Our only tests on magnets were ten lines of Fe, Co, Ni, NiO, Co₃Sn₂S₂, CuBi₂O₄ and VN (to which r²SCAN gives moments), of which divalent Cu's lay 1.5 eV below the measured one, and the others from 0.7 below to 0.4 above, while in ionic oxides without moments most lines were about 1 eV too high."}, "notes": ["The sites of Co are numbered as the structure lists them, and a value without a site is the mean over its atoms.", "A positive shift is a higher binding energy than the reference's. The initial-state part is from the level's depth in the ground state, and the screening part is positive where the hole is screened less well than in the reference. Satellites, vibrations and surfaces are left out.", "The level's depth is from the crystal's own cell, and the screening part from two runs of the supercell with the same settings, with the hole and without. There the hole's atom is a species of its own, and the others may have softer PAW files.", "The reference was calculated at its structure as relaxed in r²SCAN+rVV10.", "The remaining notes are on the crystal's structure and ground state.", "r²SCAN puts the magnetic metals Cr, Fe and Co too low in energy beside many of their compounds, so one that has been made can seem unstable, most of all where that element is among its competing phases.", "r²SCAN can give a metal moments that are too large, or that the real one lacks, and can choose the wrong order."], "structure": {"cell": {"a": 4.804, "b": 10.465, "c": 7.947}, "sites": [["La", "8f", 0, 0.1569, 0.4118], ["Co", "4a", 0, 0, 0], ["Co", "8e", 0.25, 0.4317, 0.25]], "relaxed_in": "r²SCAN", "starting_structure": "a measured one from the Crystallography Open Database"}, "values": {"binding_energy_from_the_fermi_level_eV": 778.31, "binding_energy_shift_eV": 0.25, "initial_state_part_eV": 0.71, "screening_part_eV": -0.45, "binding_energy_from_the_fermi_level_by_site_eV": {"Co1": 778.33, "Co2": 778.31}, "binding_energy_shift_by_site_eV": {"Co1": 0.27, "Co2": 0.25}, "initial_state_part_by_site_eV": {"Co1": 0.7, "Co2": 0.71}, "screening_part_by_site_eV": {"Co1": -0.43, "Co2": -0.46}, "counted_from": "the Fermi level", "reference_counted_from": "the Fermi level"}, "ground_state": {"method": "r²SCAN", "program": "our DFT code", "energy_above_hull_meV_per_atom": 37, "magnetic_order": "antiferromagnetic"}, "notes_on_the_results": {"notes": ["The spins were started in the crystal's antiferromagnetic order. The reference, CoTe₂, is calculated with no moments allowed, so any shift includes what the moments themselves do. The calculated moment on Co, if it is real, would split the line into a multiplet. That is left out, since the level is averaged over both spins, so a spectrum's tallest peak may lie elsewhere. The hole changes its atom's valence moment from 1.6 to 0.4 μB at Co1 and from 1.7 to 0.3 μB at Co2. A real line then has satellites, and this is the energy of its best screened part."]}, "run_times": {"this_property": ["VASP, r²SCAN ground state with its core levels, 2 runs: 1.9 min (3 atoms, 3,600 k-points) and 6.2 h (20 atoms, 240 k-points, spin-polarised) on 16 vCPUs (AMD EPYC).", "VASP, r²SCAN ΔSCF core-level binding energy from a ground state and a core-hole run, 3 runs: from 18 min (54 atoms, 25 k-points) to 58 min (40 atoms, 36 k-points, spin-polarised) on 16 vCPUs (AMD EPYC), summing to 2.0 h.", "Together these used 131 vCPU-hours.", "Its runs, timed or not, include those on its reference."]}}